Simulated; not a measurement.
{"formula": "Ti3N", "space_group": "P6_322", "property": "surface energy and work function", "of": {"face": "(1 1 -2 1)", "terminations": ["half a plane of N, with 2 Ti at 0.91 Å beneath it as cut", "half a plane of N, with 2 Ti at 0.91 Å beneath it as cut"]}, "method": {"name": "r²SCAN on a slab", "program": "dft", "known_error": "In our r²SCAN tests, work functions were 0.2 eV too low on average and up to 0.7 (37 faces of 16 crystals), and five elements' mean surface energies within 21% of measurement; compounds' are untested."}, "notes": ["The surface stress is rough: in our test on one face of a metal, it went from 0.8 to 1.9 N/m with the mesh and the thickness.", "The cut leaves half of one plane on each side, and a face that ends in a whole plane can have very different values.", "The cut breaks 43.2 Ti–Ti (2.88 to 3.08 Å) and 10.3 Ti–N (2.07 Å) bonds per nm², for the two new faces together.", "The slab's two sides end in the same planes, but their atoms may lie differently, so its energy and stress are their means, and any pair of numbers has one for each.", "The slab is bare and stoichiometric. A learned potential (PET-OMat) chose its cut and starting positions, from which r²SCAN relaxed it, with its middle held. A reconstruction may have been missed, and no other thickness was tried."], "values": {"mean_surface_energy_J_per_m2": 2.3, "work_function_eV": [4.01, 4.01], "mean_tensile_surface_stress_averaged_over_directions_N_per_m": 1.3, "outer_atoms_move_out_from_slab_middle_A": [{"N": -0.75}, {"N": -0.7}]}, "structure": {"cell": {"a": 5.135, "c": 4.826}, "sites": [["Ti", "6g", 0.3466, 0, 0], ["N", "2c", "1/3", "2/3", 0.25]], "relaxed_in": "r²SCAN", "starting_structure": "a calculated one from the Alexandria database", "slab": {"atoms": 80, "thickness_A": 11.3, "surface_cell": {"a": 7.05, "b": 14.09, "gamma": 101.7}}}, "ground_state": {"method": "r²SCAN", "program": "dft", "energy_above_hull_meV_per_atom": 14, "magnetic_order": "none"}, "notes_on_the_results": {"notes": ["Another cut of this face gives 2.31 J/m², as the mean of its two sides."]}, "run_times": {"this_property": ["The learned potential PET-OMat, first guess at the structure, which DFT may not use (8 atoms): 13 s on 4 vCPUs (AMD EPYC).", "The learned potential PET-OMat, screening and relaxations of candidate slabs, 3 runs (at most 112 atoms): from 44 s (1 face) to 2.8 min (12 faces) on 16 vCPUs (AMD EPYC), summing to 4.4 min.", "r²SCAN relaxation in a fixed cell, 5 runs (cell with vacuum): from 24 s (24 atoms, 64 k-points, 5 steps) to 5.2 min (80 atoms, 18 k-points, 7 steps) on 16 vCPUs (AMD EPYC), summing to 10 min.", "r²SCAN single point, 7 runs: from 25 s (24 atoms, 121 k-points, cell with vacuum) to 4.5 min (80 atoms, 32 k-points, cell with vacuum) on 16 vCPUs (AMD EPYC), summing to 11 min.", "r²SCAN single point, 3 runs (8 atoms): from 24 s (1,694 k-points) to 88 s (1,980 k-points) on 4 vCPUs (AMD EPYC), summing to 3.2 min.", "Together these used 7.1 vCPU-hours.", "These runs were for 5 cuts of its faces together."]}}